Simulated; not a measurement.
{"formula": "Cu2Ni3Se8", "space_group": "C2/m", "property": "relaxed structure and formation energy", "method": {"name": "r²SCAN", "program": "dft", "known_error": "On compounds other than oxides and halides in our tests, it missed measured formation enthalpies by 0.06 eV per atom and volumes by 1.6% on average. Its competing phases and elements may have used any of our builds. Put on one zero, their energies agreed within 0.13 meV per atom in nine of ten, but about one magnetic run in fifty ended in another state."}, "notes": ["A learned potential took the relaxation's first steps, and DFT finished it. No distortion of lower symmetry was looked for, except any that an order of spins or orbitals brings, so the crystal may be unstable against one.", "The hull is built from a list of measured and predicted phases of these elements, in the same method. Most of those were relaxed by a learned potential and then loosely by DFT, which in a few left the potential's cell as it was.", "In our tests the cohesive energies of 22 transition metals missed by 0.4 eV per atom on average, and a compound carries its elements' errors in proportion.", "The states at the Fermi level are averaged over about 0.1 eV.", "A label such as Ni1 counts that element's sites, in the structure's order.", "The formation energy is relative to fcc Cu, ferromagnetic fcc Ni and trigonal Se.", "Our list of phases has no other structure of this formula, so none was compared."], "structure": {"cell": {"a": 10.772, "b": 7.017, "c": 6.489, "beta": 100.74}, "sites": [["Cu", "4i", 0.2961, 0, 0.9217], ["Ni", "2a", 0, 0, 0], ["Ni", "4h", 0, 0.2473, 0.5], ["Se", "4i", 0.1145, 0, 0.3639], ["Se", "4i", 0.3747, 0, 0.5949], ["Se", "8j", 0.1204, 0.2336, 0.8548]], "relaxed_in": "r²SCAN", "before_relaxation": {"source": "a calculated one from the Alexandria database", "space_group": "C2/m", "cell": {"a": 10.628, "b": 7.117, "c": 6.602, "beta": 101.18}, "sites": [["Cu", "4i", 0.2978, 0, 0.9239], ["Ni", "2a", 0, 0, 0], ["Ni", "4h", 0, 0.2473, 0.5], ["Se", "4i", 0.1184, 0, 0.3695], ["Se", "4i", 0.3712, 0, 0.5921], ["Se", "8j", 0.1191, 0.2329, 0.8543]]}}, "values": {"formation_energy_eV_per_atom": -0.244, "energy_above_hull_meV_per_atom": 44, "cohesive_energy_eV_per_atom": 3.47, "band_gap_eV": 0.0, "states_at_fermi_level_per_eV_per_atom": 0.4, "unenhanced_sommerfeld_coefficient_mJ_per_K2_per_mol_of_atoms": 0.94, "density_g_per_cm3": 6.44, "volume_Å3_per_atom": 18.54, "magnetic_order": "none", "dimensions_of_bonding": 3, "is_polar": false, "nearest_neighbours_Å": {"Ni–Se": 2.38, "Cu–Se": 2.43}, "neighbours": {"Cu": "5 Se (3 at 2.43 and 2 at 2.48 Å) [CuSe₅ square pyramid]", "Ni1": "6 Se (4 at 2.39 and 2 at 2.45 Å) [NiSe₆ octahedron, angles 80 to 100°]", "Ni2": "6 Se (2 at 2.38, 2 at 2.39 and 2 at 2.42 Å) [NiSe₆ octahedron, angles 81 to 96°]", "Se1": "3 Ni (2 at 2.39 and 1 at 2.45 Å)", "Se2": "2 Ni at 2.38 Å and 1 Cu at 2.43 Å", "Se3": "2 Ni at 2.39 and 2.42 Å and 2 Cu at 2.43 and 2.48 Å"}, "shortest_distances_of_other_pairs_Å": {"Cu–Ni": 3.32, "Ni–Ni": 3.47, "Cu–Cu": 3.83}, "lowest_mixture_of_other_formulas": [{"formula": "CuNi2Se4", "space_group": "Fd-3m", "share_of_atoms": 0.808, "formation_energy_eV_per_atom": -0.337, "structure_is_from": "Alexandria"}, {"formula": "Se", "share_of_atoms": 0.115}, {"formula": "CuSe", "space_group": "P-3m1", "share_of_atoms": 0.077, "formation_energy_eV_per_atom": -0.203, "structure_is_from": "our own calculations"}], "energy_above_that_mixture_meV_per_atom": 44}, "notes_on_the_results": {"notes": ["Through its 5 Se, Cu shares edges with 2 Cu and 1 Ni, and corners with 8 Ni. Through its 6 Se, Ni1 shares edges with 2 Cu and 4 Ni, and corners with 4 Cu. Through its 6 Se, Ni2 shares edges with 4 Ni, and corners with 6 Cu.", "The relaxed crystal is itself among the listed phases, one from Alexandria.", "No lower state came from starting with parallel or opposed spins."]}, "run_times": {"relaxation_and_ground_state": ["The learned potential PET-OMat, first guess at the structure, which DFT may not use (13 atoms): 15 s on 4 vCPUs (Intel Xeon).", "r²SCAN single point, 13 runs: from 16 s (13 atoms, 192 k-points, light settings) to 3.1 min (26 atoms, 72 k-points, spin-polarised, light settings) on 4 vCPUs, summing to 16 min.", "r²SCAN single point, 5 runs (spin-polarised, light settings): from 10 s (13 atoms, 144 k-points) to 75 s (26 atoms, 96 k-points) on 16 vCPUs, summing to 2.9 min.", "r²SCAN relaxation (13 atoms, 180 k-points, 7 steps): 4 s on one H100 GPU.", "r²SCAN single point with band energies (13 atoms, 180 k-points, bands at 253 k-points): 13 s on 16 vCPUs (AMD EPYC).", "Together these used 1.9 vCPU-hours and 4 s of an H100."]}}